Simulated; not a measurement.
{"formula": "BaCu2GeS4", "space_group": "P3_121", "property": "band gap under pressure", "method": {"name": "r²SCAN, from cells of slightly less and more volume with the shape and atoms relaxed, at 0 K", "program": "dft", "known_error": "In our tests of r²SCAN on nine mostly stiff crystals without moments, the gap's dE/d ln V was on average 1.0 eV from the measured one and its dE/dP 7 meV per GPa, though a soft crystal's error per GPa can be many times that."}, "notes": ["The remaining notes are on the crystal's structure and ground state.", "A measured crystal that otherwise matches it is reported with a distortion to a lower symmetry, which the calculated one lacks.", "r²SCAN puts Cu's and Ag's filled d levels too high, so such a compound's gap is typically 0.6 to 1.1 eV too narrow, and can close."], "values": {"gap_slope_with_pressure_meV_per_GPa": 68.9, "gap_slope_with_log_volume_eV": -4.34, "least_direct_gap_slope_with_log_volume_eV": -4.28, "hydrostatic_bulk_modulus_GPa": 63.1}, "structure": {"cell": {"a": 6.229, "c": 15.446}, "sites": [["Ba", "3a", 0.4318, 0, "1/3"], ["Cu", "6c", 0.0684, 0.4218, 0.4221], ["Ge", "3b", 0.2886, 0, "5/6"], ["S", "6c", 0.0461, 0.5306, 0.0528], ["S", "6c", 0.0944, 0.7632, 0.498]], "relaxed_in": "r²SCAN", "starting_structure": "a measured one from the Crystallography Open Database"}, "ground_state": {"method": "r²SCAN", "program": "dft", "energy_above_hull_meV_per_atom": 0, "band_gap_eV": 1.46, "magnetic_order": "none"}, "notes_on_the_results": {"notes": ["With 2% less and more volume (steps of 0.02 in ln V), and the shape and atoms relaxed, the pressure changes by +1.32 and −1.20 GPa, which is a bulk modulus of 63.1 GPa. Each 1% of volume changes a by 0.34% and c by 0.31%.", "The r²SCAN gap changes by +89 meV when squeezed and by −85 meV when stretched, so dE/d ln V is −4.34 eV and dE/dP is 68.9 meV per GPa.", "The least direct gap changes by +87 meV when squeezed and by −84 meV when stretched, so its dE/d ln V is −4.28 eV and its dE/dP is 67.8 meV per GPa.", "The remaining notes are on the crystal's structure and ground state.", "The crystal's relaxation began in space group P3_1 with 24 atoms in the primitive cell, and ended within 0.03 Å of the higher symmetry of space group P3_121."]}, "run_times": {"this_property": ["r²SCAN relaxation in a fixed cell, 5 runs (24 atoms, 72 k-points): from 15 s (3 steps) to 39 s (5 steps) on 16 vCPUs (AMD EPYC), summing to 2.1 min.", "r²SCAN single point with band energies, 3 runs (24 atoms, 36 k-points, bands at 21 k-points): 16 to 19 s each on 16 vCPUs (AMD EPYC), summing to 53 s.", "Together these used 47 vCPU-minutes."]}}